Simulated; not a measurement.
{"material": "amorphous La₄₇Sr₃₀Al₁₂Si₁₁ oxide", "family": "amorphous high-κ oxides", "design": {"base": "La", "second": "Si", "second_percent": 11, "third": "Al", "third_percent": 12, "fourth": "Sr", "fourth_percent": 30, "nitrogen": 0}, "nominal_atomic_percent": {"Al": 4.99, "La": 19.54, "O": 58.42, "Si": 4.57, "Sr": 12.47}, "method": "One cell of this glass, which learned potentials quenched from the melt and DFT then relaxed. One cell's values scatter about the glass's. Springs kept the hot anions from pairing. So fast a quench leaves more disorder than a real glass has, and the composition may really crystallise or unmix. VASP then calculated the cells in r²SCAN+rVV10 at one k-point, without spin. A cell counts as relaxed if no force is over 0.15 eV/Å. A learned potential proposes how the ions follow a strain or a field, and directions in which it slides are pinned. That can leave one cell's modulus a fifth too high. The moduli are Voigt's averages, an upper bound. Neighbours are counted within 1.32 times the cation's usual distance to its three nearest anions, and their means are over the cations. The mean bond length averages each kind of bond's median. The formation energy is from the elements' crystals and molecules, whose runs had their own cutoff and k-meshes, with no correction. The electrons' responses are plain r²SCAN's. The spectrum is of independent electrons on a finer mesh, with the empty bands raised by HSE06's shift. Tauc's line is fitted where α is 30,000 to 200,000 per cm, and no gap is given where it ends well below the cells' lowest transitions. The index is at 633 nm, from ε∞ in a finite field, with that spectrum's dispersion.", "check_against_measurements": {"summary": "Against measurements on dense films and bulk glasses of oxides and oxynitrides, this method's mean error, and its root-mean-square error in a change, were: density 1% low and 5% (45 cases); Young's modulus 18% low and 21% (29 cases); index 1% high and 3% (34 cases); dielectric constant κ 3% low and 37% (76 cases); Tauc gap 13% low and 23% (31 cases, and 1 with no value). Over amorphous materials of all sorts, they were 1% high and 2% for 50 bond lengths, and 1% high and 13% for 53 coordination numbers. No formation energy or thermal conductivity was compared.", "properties": {"density": {"bar": "met", "least_change_taken_as_resolved": "12%"}, "Young's modulus": {"bar": "missed, with an error in a change of 21% (23% among films), against a bar of 11% and 64% for predicting no change", "least_change_taken_as_resolved": "26%"}, "refractive index": {"bar": "missed, with an error in a change of 4.1% among films, against a bar of 3.5% and 19% for predicting no change", "least_change_taken_as_resolved": "7%"}, "dielectric constant κ": {"bar": "missed, with an error in a change of 37% (45% among films), against a bar of 15% and 90% for predicting no change", "least_change_taken_as_resolved": "57%"}, "Tauc gap": {"bar": "missed, with an error in a change of 23%, against a bar of 9% and 39% for predicting no change", "least_change_taken_as_resolved": "26%"}, "mean bond length": {"bar": "missed, with an error in a change of 2.7% among films, against a bar of 2% and 22% for predicting no change", "least_change_taken_as_resolved": "4%"}, "mean coordination number": {"bar": "missed, with an error in a change of 13% (15% among films), against a bar of 10% and 69% for predicting no change", "least_change_taken_as_resolved": "17%"}}}, "known_limit": "In the comparison with measurements, five of nine films with much La or Zr had a calculated κ of 1.6 to 1.8 times the measured one, though two of LaLuO₃ had a third too little. So a rise in κ that comes from adding either may not be real.", "atoms_in_the_cell": {"Al": 5, "La": 19, "O": 58, "Si": 5, "Sr": 12}, "density_g_per_cm3": 5.097, "youngs_modulus_gpa": 73.903, "mean_coordination": 5.878, "mean_bond_length_angstrom": 2.37, "formation_energy_ev_per_atom": -3.439, "static_dielectric_constant": 18.981, "refractive_index": 1.891, "tauc_gap_ev": 5.24, "bulk_modulus_gpa": 75.325, "shear_modulus_gpa": 27.649, "electronic_dielectric_constant": 3.484, "hse06_gap_between_levels_at_gamma_ev": 4.741, "failures": [], "structure_from_the_learned_potential": {"cubic_cell_side_angstrom": 11.704, "positions_angstrom": {"Al": [[0.963, 0.408, 5.493], [6.893, 6.293, 0.739], [9.23, 8.045, 8.34], [4.256, 0.804, 1.847], [8.304, 9.432, 1.391]], "La": [[1.078, 4.28, 9.906], [9.857, 3.362, 0.819], [3.992, 1.501, 4.874], [10.093, 10.389, 6.04], [10.291, 0.552, 9.239], [8.002, 7.079, 3.546], [2.088, 1.146, 8.175], [4.958, 3.711, 8.321], [1.553, 3.515, 2.686], [6.997, 0.952, 11.548], [4.441, 5.971, 3.903], [4.204, 7.02, 9.845], [10.561, 2.878, 6.088], [11.172, 6.511, 6.276], [10.123, 0.455, 2.852], [8.422, 3.776, 9.414], [6.872, 10.998, 3.858], [6.996, 1.101, 6.914], [9.903, 6.683, 11.206]], "O": [[4.136, 7.754, 5.643], [6.335, 5.65, 2.321], [1.863, 6.485, 10.404], [8.134, 7.642, 1.178], [2.507, 11.437, 6.029], [8.386, 1.691, 1.827], [2.392, 8.426, 2.791], [9.069, 9.725, 2.955], [4.706, 11.419, 3.145], [9.318, 9.914, 0.002], [6.88, 10.404, 1.138], [7.978, 5.11, 11.689], [11.659, 4.311, 7.381], [3.813, 5.878, 7.561], [9.097, 1.832, 10.779], [11.591, 4.566, 4.335], [10.407, 6.832, 3.735], [0.443, 1.729, 9.726], [3.915, 3.888, 4.667], [1.264, 2.12, 5.286], [1.861, 6.623, 5.937], [1.874, 3.393, 0.216], [11.594, 0.395, 6.97], [8.434, 7.425, 9.74], [5.527, 8.488, 8.587], [3.107, 5.295, 2.236], [11.449, 5.325, 1.772], [0.126, 11.173, 4.303], [11.454, 8.703, 5.523], [6.38, 8.636, 3.752], [5.655, 7.288, 0.042], [9.127, 2.075, 7.781], [8.532, 7.125, 6.884], [11.447, 10.856, 1.326], [3.592, 9.182, 11.116], [6.357, 10.732, 6.167], [7.139, 4.857, 7.716], [8.959, 0.43, 4.977], [11.441, 2.123, 1.947], [11.493, 8.418, 0.321], [9.217, 4.599, 2.946], [5.504, 1.94, 1.314], [6.79, 5.94, 5.312], [10.479, 4.565, 10.536], [2.647, 3.265, 8.427], [3.632, 11.571, 0.49], [6.32, 1.67, 4.81], [11.551, 10.576, 10.425], [4.73, 4.787, 10.196], [4.598, 1.413, 7.221], [9.151, 4.809, 5.944], [2.72, 8.39, 7.746], [6.623, 2.344, 9.47], [2.802, 11.222, 9.664], [10.89, 7.5, 8.479], [2.948, 1.729, 2.502], [9.059, 9.783, 8.065], [5.375, 11.093, 10.228]], "Si": [[10.663, 5.312, 3.214], [10.964, 9.952, 0.08], [7.866, 5.601, 6.493], [3.157, 7.139, 6.804], [3.883, 10.745, 10.792]], "Sr": [[2.113, 4.244, 6.268], [1.285, 0.947, 0.261], [4.226, 3.927, 0.572], [4.372, 10.433, 7.767], [11.559, 8.927, 2.995], [7.077, 3.259, 3.148], [6.351, 8.306, 6.396], [6.879, 9.106, 10.402], [2.185, 9.198, 5.032], [1.721, 6.862, 1.084], [4.576, 9.148, 1.8], [1.117, 8.655, 9.516]]}}, "structure_relaxed_by_dft": {"cubic_cell_side_angstrom": 11.682, "positions_angstrom": {"Al": [[0.918, 0.367, 5.532], [7.0, 6.199, 0.69], [9.136, 8.07, 8.35], [4.239, 0.828, 1.882], [8.273, 9.45, 1.377]], "La": [[1.317, 4.263, 9.888], [9.926, 3.393, 0.788], [3.931, 1.475, 4.887], [9.921, 10.385, 5.989], [10.246, 0.525, 9.256], [7.984, 7.038, 3.491], [2.022, 1.017, 8.231], [4.88, 3.658, 8.335], [1.667, 3.544, 2.632], [6.972, 1.023, 11.583], [4.495, 5.905, 3.905], [4.068, 7.014, 9.726], [10.534, 2.84, 6.105], [11.069, 6.459, 6.325], [10.191, 0.527, 2.862], [8.434, 3.808, 9.435], [6.873, 11.014, 3.737], [7.101, 1.135, 6.728], [10.027, 6.685, 11.025]], "O": [[4.079, 7.763, 5.527], [6.41, 5.594, 2.286], [1.713, 6.652, 10.34], [8.042, 7.675, 1.107], [2.49, 11.402, 6.061], [8.408, 1.659, 1.828], [2.267, 8.47, 2.783], [9.024, 9.741, 2.961], [4.661, 11.372, 3.169], [9.281, 10.014, 0.023], [6.809, 10.385, 1.196], [8.16, 5.06, 0.016], [11.617, 4.332, 7.379], [3.822, 5.849, 7.413], [9.045, 1.848, 10.733], [11.616, 4.548, 4.359], [10.361, 6.8, 3.771], [0.468, 1.69, 9.762], [3.827, 3.826, 4.577], [1.205, 2.07, 5.305], [1.782, 6.651, 5.918], [1.997, 3.381, 0.271], [11.535, 0.327, 7.015], [8.355, 7.427, 9.75], [5.517, 8.469, 8.524], [3.206, 5.363, 2.18], [11.482, 5.334, 1.799], [0.117, 11.079, 4.345], [11.299, 8.694, 5.625], [6.358, 8.602, 3.727], [5.628, 6.737, 11.482], [9.051, 2.081, 7.826], [8.464, 7.113, 6.895], [11.455, 10.863, 1.346], [4.018, 9.151, 11.198], [6.695, 10.665, 6.083], [7.053, 4.822, 7.709], [9.075, 0.745, 5.004], [11.481, 2.15, 1.936], [11.393, 8.42, 0.386], [9.253, 4.541, 2.953], [5.487, 1.991, 1.441], [6.766, 5.916, 5.282], [10.607, 4.549, 10.49], [2.6, 3.107, 8.181], [3.722, 11.591, 0.468], [6.271, 1.606, 4.686], [11.551, 10.554, 10.42], [3.886, 4.707, 10.006], [4.774, 1.367, 7.217], [9.095, 4.764, 5.972], [2.753, 8.371, 7.704], [6.414, 2.781, 9.953], [2.891, 11.033, 9.669], [10.767, 7.438, 8.552], [2.85, 1.594, 2.563], [9.117, 9.819, 8.095], [5.493, 11.161, 10.158]], "Si": [[10.68, 5.286, 3.237], [10.931, 9.968, 0.105], [7.811, 5.579, 6.499], [3.132, 7.132, 6.711], [4.044, 10.725, 10.789]], "Sr": [[2.021, 4.246, 6.169], [1.346, 0.933, 0.323], [4.473, 4.109, 0.465], [4.496, 10.467, 7.749], [11.473, 8.904, 3.002], [7.111, 3.228, 3.121], [6.305, 8.271, 6.316], [6.699, 8.95, 10.507], [2.048, 9.183, 5.052], [1.705, 6.874, 1.074], [4.468, 9.188, 1.978], [1.006, 8.707, 9.315]]}}, "run_times": ["melt and quench on the learned potential PET-MAD-S 1.6 (with VASP's single points, to correct its pressure), 6 runs (96 to 99 atoms): 6,848 to 7,139 s each on 4 vCPUs (AMD EPYC).", "r²SCAN+rVV10 relaxation in VASP, 6 runs (96 to 99 atoms): 531 to 4,820 s each on 16 vCPUs (AMD EPYC, Intel Xeon).", "r²SCAN response to a field in VASP, 4 runs (96 to 99 atoms): 1,920 to 3,274 s each on 16 vCPUs (AMD EPYC, Intel Xeon).", "r²SCAN+rVV10 force constants in VASP, 4 runs (96 to 99 atoms): 1,040 to 1,668 s each on 16 vCPUs (AMD EPYC, Intel Xeon).", "r²SCAN+rVV10 elastic constants in VASP, 6 runs (96 to 99 atoms): 1,469 to 2,708 s each on 16 vCPUs (AMD EPYC, Intel Xeon).", "HSE06 levels in VASP, 4 runs (96 to 99 atoms): 464 to 616 s each on 16 vCPUs (AMD EPYC, Intel Xeon).", "r²SCAN optical spectrum in VASP, 4 runs (96 to 99 atoms): 998 to 1,326 s each on 16 vCPUs (AMD EPYC, Intel Xeon)."]}